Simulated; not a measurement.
{"formula": "Mn(NH3)2F2", "space_group": "C2/m", "property": "band gap", "method": {"name": "HSE06, without phonons or spin–orbit coupling", "program": "dft"}, "notes": ["Whether the gap is direct is judged in the zone of the magnetic cell, which is twice as large as the crystal's primitive cell and folds its bands.", "Excitations within a partly filled d shell can absorb light far below this gap.", "The remaining notes are on the crystal's structure and ground state.", "r²SCAN+U+rVV10 can choose the wrong magnetic order, or give one to a crystal that really has none."], "values": {"band_gap_eV": 4.37, "gap_type": "indirect", "least_direct_gap_eV": 4.89, "sizes_of_the_largest_moments_within_atomic_spheres_μB": {"Mn": 4.29}}, "structure": {"cell": {"a": 7.787, "b": 7.002, "c": 3.332, "beta": 99.67}, "sites": [["Mn", "2a", 0, 0, 0], ["N", "4i", 0.289, 0, 0.0699], ["H", "4i", 0.316, 0, 0.7826], ["H", "8j", 0.1479, 0.3831, 0.7912], ["F", "4h", 0, 0.1979, 0.5]], "relaxed_in": "r²SCAN+U+rVV10 (U = 1.7 eV on Mn)", "starting_structure": "a guess, made by putting other elements into another crystal's structure, and relaxing or resizing it with learned potentials"}, "ground_state": {"method": "r²SCAN+U+rVV10", "program": "dft", "energy_above_hull_meV_per_atom": 0, "band_gap_eV": 3.21, "magnetic_order": "antiferromagnetic"}, "notes_on_the_results": {"on_the_method": {"known_error": "We have no test on such salts of divalent manganese, and in our tests on ten ionic halides without moments, to which it gave 4 to 6 eV, HSE06 was 1.1 to 2.6 eV narrower than the measured band gap."}}, "run_times": {"this_property": ["HSE06 single point with band energies (22 atoms, 45 k-points, bands at 7 k-points, spin-polarised): 48 s on 16 vCPUs (Intel Xeon)."]}}